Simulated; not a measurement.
{"formula": "AgInSeS", "space_group": "Cc", "property": "infrared spectrum", "method": {"name": "r²SCAN+rVV10, from the harmonic vibrations at Γ and the Born charges, with the response to a field in r²SCAN", "program": "dft", "known_error": "In our tests of r²SCAN on 200 measured infrared and Raman lines of 41 crystals, half of the frequencies were within 1.6% and nine in ten within 7%, soft ones worst, but no intensity was compared with a measurement."}, "notes": ["By symmetry, the optical modes are 10A′ + 11A″, seen in both Raman and infrared spectra.", "The lines are at their harmonic, transverse frequencies. Stability away from Γ wasn't calculated. Only some are described one by one, mostly the strongest. Intensities are areas, averaged over directions and for a mole of the formula as it's written. A relative one has the largest as 100. Brackets give the direction of the field that is absorbed. Only the main shares of the kinetic energy are given. A line with no motion named may still stretch bonds.", "The remaining notes are on the crystal's structure and ground state.", "r²SCAN+rVV10 puts Cu's and Ag's filled d levels too high, so such a compound's gap is typically 0.6 to 1.1 eV too narrow, and can close."], "caution": "Some of these results are doubtful; see the notes after them.", "structure": {"cell": {"a": 8.453, "b": 8.484, "c": 7.11, "beta": 126.04}, "sites": [["Ag", "4a", 0, 0.1525, 0], ["In", "4a", 0.0106, 0.3754, 0.5038], ["Se", "4a", 0.132, 0.1186, 0.7454], ["S", "4a", 0.1327, 0.3886, 0.2607]], "relaxed_in": "r²SCAN+rVV10", "starting_structure": "a calculated one from the Open Quantum Materials Database"}, "values": {"infrared_active_lines": 21, "strongest_line_cm-1": 311, "its_intensity_km_per_mol": 194, "total_intensity_km_per_mol": 859, "highest_polar_longitudinal_frequency_cm-1": 336, "lines": [{"frequency_cm-1": 22, "symmetry": "A″ (∥ b)", "relative_intensity": 0, "raman_active": true, "kinetic_energy": "Ag 71%, Se 15%"}, {"frequency_cm-1": 142, "symmetry": "A′ (⊥ b)", "relative_intensity": 28, "raman_active": true, "kinetic_energy": "Se 71%, Ag 24%"}, {"frequency_cm-1": 188, "symmetry": "A′ (⊥ b)", "relative_intensity": 21, "raman_active": true, "kinetic_energy": "Se 66%, In 29%"}, {"frequency_cm-1": 203, "symmetry": "A″ (∥ b)", "relative_intensity": 44, "raman_active": true, "kinetic_energy": "Se 69%, In 30%"}, {"frequency_cm-1": 205, "symmetry": "A′ (⊥ b)", "relative_intensity": 87, "raman_active": true, "kinetic_energy": "Se 45%, In 27%, S 22%"}, {"frequency_cm-1": 229, "symmetry": "A″ (∥ b)", "relative_intensity": 13, "raman_active": true, "kinetic_energy": "S 89%", "motion": "stretches Ag–S"}, {"frequency_cm-1": 274, "symmetry": "A′ (⊥ b)", "relative_intensity": 57, "raman_active": true, "kinetic_energy": "S 84%", "motion": "stretches In–S and Ag–S"}, {"frequency_cm-1": 289, "symmetry": "A″ (∥ b)", "relative_intensity": 42, "raman_active": true, "kinetic_energy": "S 83%", "motion": "stretches In–S and Ag–S"}, {"frequency_cm-1": 311, "symmetry": "A′ (⊥ b)", "relative_intensity": 100, "raman_active": true, "kinetic_energy": "S 85%", "motion": "stretches In–S"}, {"frequency_cm-1": 319, "symmetry": "A″ (∥ b)", "relative_intensity": 26, "raman_active": true, "kinetic_energy": "S 92%", "motion": "stretches In–S"}], "all_absorbing_lines_cm-1": [22, 29, 48, 53, 66, 68, 109, 113, 139, 142, 155, 188, 203, 205, 208, 229, 232, 274, 289, 311, 319], "their_relative_intensities": [0, 0, 0, 1, 0, 0, 3, 4, 0, 28, 5, 21, 44, 87, 6, 13, 2, 57, 42, 100, 26]}, "ground_state": {"method": "r²SCAN+rVV10", "program": "dft", "energy_above_hull_meV_per_atom": 5, "magnetic_order": "none"}, "notes_on_the_results": {"notes": ["The second strongest line, at 205 cm⁻¹, is 87% as strong as the strongest, so a small error could make them change places.", "The Born charges, as means over directions and each element's atoms, are 1.16 for Ag, 2.88 for In, −1.87 for Se and −2.17 for S."]}, "run_times": {"this_property": ["r²SCAN+rVV10 finite-difference Γ-point phonons with their ground state (8 atoms, 200 k-points): 4.5 min on 16 vCPUs (AMD EPYC).", "r²SCAN DFPT permittivity and Born charges with their ground state (8 atoms, 200 k-points, 2,880-point k-mesh for the field's response in a reduced basis): 29 min on 32 vCPUs (AMD EPYC).", "Together these used 17 vCPU-hours."]}}